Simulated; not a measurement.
{"formula": "Ba3Sr2As3", "space_group": "P6_3/mcm", "property": "orbital make-up of the electronic states", "method": {"name": "r²SCAN+rVV10, with Löwdin's projections of the states", "program": "our DFT code", "known_error": "In our tests on 61 crystals, our DFT code and VASP agreed within 0.05 eV on a centre and 1 point on a share nine times in ten, but another choice of orbitals often changes a share by 10 to 60% of itself, and typically moves a centre by 0.1 eV, or by 0.3 for an early metal's d and 0.7 for a metal's p."}, "notes": ["Our DFT code projects the states on free atoms' orbitals, made orthogonal by Löwdin's method, and our own script averages over energy, so counts and shares are approximate.", "A shell's centre is the mean energy of the middle 80% of its filled states, over all its element's atoms, and its marks are the means around their 10% and 90% points. Its count includes its share of the bonds, so a formally empty shell has one too.", "Energies are from the valence-band top, and states are counted down to −17 eV. A shell may have gaps between its marks, so its centre is a mean and needn't be a level. Weight in a distant band can pull a mark far out, and the centre too.", "The shares of the highest filled and the lowest empty state are means over any states that are degenerate with them. Those within 0.3 eV can differ, since a flatter band nearby can outweigh that state.", "The rest of the states lies in shells that aren't named, such as most elements' outer s, or in no orbital, as between the atoms. Most metals' empty p shells aren't projected on, so their neighbours' counts and shares take in part of that weight.", "The empty d shells of Ba and Sr are projected on for the shares, and not for the counts.", "The d shells of Ba and Sr are wide enough to take in part of the neighbours' states, so their weight in the filled states can be too high.", "These states are calculated without spin–orbit coupling, which would split Ba 5p.", "The remaining notes are on the crystal's structure and ground state.", "r²SCAN+rVV10 can choose the wrong magnetic order, or give one to a crystal that really has none."], "structure": {"cell": {"a": 9.305, "c": 7.336}, "sites": [["Ba", "6g", 0.2563, 0, 0.25], ["Sr", "4d", "1/3", "2/3", 0], ["As", "6g", 0.605, 0, 0.25]], "relaxed_in": "r²SCAN+rVV10", "starting_structure": "a calculated one, made by putting other elements into a structure from the Materials Project or the Crystallography Open Database and relaxing it with the learned potential PET-OMat"}, "values": {"filled_shells": {"Ba 5p": {"electrons_per_atom": 6.0, "centre_eV": -13.81, "lower_mark_eV": -14.1, "upper_mark_eV": -13.4}, "As 4s": {"electrons_per_atom": 1.8, "centre_eV": -9.73, "lower_mark_eV": -10.5, "upper_mark_eV": -9.6}, "As 4p": {"electrons_per_atom": 4.9, "centre_eV": -1.8, "lower_mark_eV": -2.7, "upper_mark_eV": -1.1}}, "shares_within_0.3_eV_of_the_valence_band_top_percent": {"Ba 5d": 59, "As 4p": 16, "Sr 4d": 3, "the rest": 21}, "shares_within_0.3_eV_of_the_conduction_band_bottom_percent": {"Ba 5d": 53, "Sr 4d": 21, "As 4p": 4, "As 4s": 1, "the rest": 21}, "shares_of_the_highest_filled_state_percent": {"Ba 5d": 42, "As 4p": 24, "Sr 4d": 6, "the rest": 28}, "shares_of_the_lowest_empty_state_percent": {"Ba 5d": 65, "Sr 4d": 17, "the rest": 18}}, "ground_state": {"method": "r²SCAN+rVV10", "program": "our DFT code", "energy_above_hull_meV_per_atom": 17, "magnetic_order": "antiferromagnetic"}, "notes_on_the_results": {"notes": ["The highest energy at which Ba 5p holds most of the states is −13.53 eV, and the next band begins 3.25 eV above that.", "The remaining notes are on the crystal's structure and ground state.", "Each spin is spread over several atoms or lies between them. The spin density's absolute value adds up to 0.95 μB per formula unit, and the moments within atomic spheres, without their signs, to 0.20. The state that counts as parallel spins has a net moment of 1.00 μB per formula unit."]}, "run_times": {"this_property": ["Our DFT code, r²SCAN+rVV10 single point with density of states, 2 runs (32 atoms, 48 k-points, 192-point k-mesh for the density of states, spin-polarised): 12 to 31 min each on 16 vCPUs (Intel Xeon).", "Of these, the runs added for the analysis of the shells (methods run: r²SCAN+rVV10) used 3.2 vCPU-hours.", "Of these, the runs added for the analysis of the band edges (methods run: r²SCAN+rVV10) used 8.4 vCPU-hours.", "A calculation may also rest on runs that weren't added for it."]}}